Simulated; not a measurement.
{"formula": "Na2Rh2GeO6", "space_group": "C2/m", "property": "band gap", "method": {"name": "HSE06, without phonons or spin–orbit coupling, but for the values that name the coupling", "program": "dft", "known_error": "In our tests on 13 compounds of Ru, Rh or Os without moments, to which it gave under 2.3 eV, HSE06's gap was always wider than the measured one, by 0.35 eV on average."}, "notes": ["If this gap lies between the filled and the empty d levels of Rh, excitations within that shell can absorb light far below it.", "HSE06's band edges were sought on its k-mesh, at points where the ground state's bands lie at or near their edges, and where its own levels pointed to a narrower gap. So a place that symmetry doesn't fix is usually taken from those bands, and is only rough.", "Coordinates of k are in the reciprocal axes of the conventional cell."], "structure": {"cell": {"a": 5.217, "b": 9.026, "c": 5.642, "beta": 109.04}, "sites": [["Na", "4g", 0, 0.1729, 0], ["Rh", "4h", 0, 0.334, 0.5], ["Ge", "2c", 0, 0, 0.5], ["O", "4i", 0.2435, 0, 0.3096], ["O", "8j", 0.225, 0.1609, 0.6901]], "relaxed_in": "r²SCAN", "starting_structure": "a calculated one from the Alexandria database"}, "values": {"band_gap_eV": 3.78, "gap_type": "indirect", "valence_top_at": "zone-boundary point k = (0, 1, 0.5)", "conduction_bottom_at": "near k = (0.49, 0, −0.48)", "least_direct_gap_eV": 3.89, "least_direct_gap_at": "near k = (0.49, 0, −0.48)", "band_gap_with_spin_orbit_eV": 3.78}, "ground_state": {"method": "r²SCAN", "program": "dft", "energy_above_hull_meV_per_atom": 0, "band_gap_eV": 2.18, "magnetic_order": "none"}, "notes_on_the_results": {"notes": ["Spin–orbit coupling doesn't change the gap in r²SCAN on this structure, and so is taken not to change HSE06's."]}, "run_times": {"this_property": ["HSE06 single point with band energies (11 atoms, 84 k-points, bands at 8 k-points): 14 s on 16 vCPUs (AMD EPYC).", "r²SCAN+SOC single point with band energies (11 atoms, 84 k-points, with a search for the band edges over many further k-points): 12 s on 16 vCPUs (AMD EPYC).", "Together these used 6.9 vCPU-minutes.", "Of these, the runs added for a study of the band edges with spin–orbit coupling (methods run: r²SCAN+SOC) used 3.2 vCPU-minutes.", "A calculation may also rest on runs that weren't added for it."]}}